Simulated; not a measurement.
{"formula": "K3Ba2UTe6", "space_group": "C2/m", "property": "altermagnetism and spin splitting", "method": {"name": "r²SCAN+rVV10", "program": "dft", "known_error": "Its classing of a given order agreed with a second analysis for all 137 antiferromagnets in our tests, so it is as sure as the calculated order and structure."}, "notes": ["In the calculated order, spins are opposed in all of the U–U pairs at 8.36 Å and in none at 8.38 Å. The real crystal's pattern can be another.", "The values leave out spin–orbit coupling.", "The remaining notes are on the crystal's structure and ground state.", "A partly filled 5f shell has several states in r²SCAN, and a calculation can end in one that is up to 0.1 eV per atom above the lowest, with another gap and another ranking of the magnetic orders.", "The moments on uranium are the spins alone, without the orbital moment, which opposes the spin and is usually as large or larger. The real moments on uranium, and their order, may be quite different, or they may vanish.", "With moments on an open 5f shell, the gap in r²SCAN+rVV10 was typically one to two thirds of HSE06's in our tests, both without spin–orbit coupling, which may narrow them.", "r²SCAN+rVV10 can choose the wrong magnetic order, or give one to a crystal that really has none."], "values": {"is_altermagnet": false, "largest_spin_moment_within_a_sphere_μB": 1.7}, "structure": {"cell": {"a": 8.375, "b": 14.465, "c": 8.453, "beta": 109.53}, "sites": [["K", "2a", 0, 0, 0], ["K", "4g", 0, 0.3243, 0], ["Ba", "4h", 0, 0.1655, 0.5], ["U", "2d", 0, 0.5, 0.5], ["Te", "4i", 0.2837, 0, 0.7227], ["Te", "8j", 0.2216, 0.3521, 0.7221]], "relaxed_in": "r²SCAN+rVV10", "starting_structure": "a calculated one from the Alexandria database"}, "ground_state": {"method": "r²SCAN+rVV10", "program": "dft", "energy_above_hull_meV_per_atom": 13, "magnetic_order": "antiferromagnetic"}, "notes_on_the_results": {"notes": ["It isn't an altermagnet, since a translation takes one spin's atoms to the other's, which makes the two spins' bands the same at every k-point. None of the orders that were searched is one."]}}